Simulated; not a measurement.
{"formula": "Mn3B4", "space_group": "Immm", "property": "dilute substitutional solute", "of": {"solute": "Au"}, "method": {"name": "r²SCAN supercell, relaxed in a fixed cell and corrected for its strain", "program": "dft", "known_error": "In pure non-magnetic metals, plain r²SCAN missed 22 measured heats of solution by 0.13 eV on average and up to 0.5, 32 changes of volume by 0.6 Å³ and up to 3.8, with transition metals' the worst, and 18 bindings with a vacancy by 0.07 eV and up to 0.2, and all three heats at saturation were 0.3 to 0.7 eV too high; no compound was checked; no magnet was checked in this functional."}, "notes": ["One atom of Au took the place of one of Mn or B in a ferromagnetic supercell of 91 atoms that repeats every 9.9 Å, and the atoms were relaxed in the fixed cell. Each of four unlike sites was calculated.", "An element's sites are numbered in the order in which the structure lists them.", "The remaining notes are on the crystal's structure and ground state.", "r²SCAN can give a metal moments that are too large, or that the real one lacks, and can choose the wrong order."], "values": {"replaces": "Mn", "site": ["Mn", "4j", 0.5, 0, 0.1874], "heat_of_solution_from_its_element_eV": 2.85, "chemical_potential_of_the_replaced_atom_for_that_heat_from_its_element_eV": -0.86, "heat_of_solution_at_saturation_eV": 2.89, "change_of_volume_Å3_per_solute_atom": 7.3}, "structure": {"cell": {"a": 2.943, "b": 3.004, "c": 12.876}, "sites": [["Mn", "2a", 0, 0, 0], ["Mn", "4j", 0.5, 0, 0.1874], ["B", "4i", 0, 0, 0.4334], ["B", "4j", 0.5, 0, 0.3585]], "relaxed_in": "r²SCAN", "starting_structure": "a calculated one from the Materials Project"}, "ground_state": {"method": "r²SCAN", "program": "dft", "energy_above_hull_meV_per_atom": 20, "magnetic_order": "ferromagnetic"}, "notes_on_the_results": {"notes": ["Its heat of solution on Mn2 is 2.85 eV, counted from fcc Au (space group Fm-3m). That is for the growth of the host that favours the solute most, with a chemical potential, counted from the element at 0 K, of −0.86 eV for Mn, in equilibrium with solid MnB₄ from the Materials Project and solid MnB from the Materials Project. The heat would be 4.58 eV on Mn1, 5.55 eV on B2 and 5.79 eV on B1, in the growth that favours each. At saturation the heat on Mn2 is 2.89 eV, with chemical potentials, counted from the elements at 0 K, of −0.03 eV for Au and −0.86 eV for Mn, in equilibrium with solid MnB₄ from the Materials Project, solid MnB from the Materials Project and solid MnAu₄ from the Materials Project. The higher the heat at saturation, the less dissolves.", "With the Au on Mn2, relaxing moves the nearest atoms: 7 B by 0.11 Å outwards on average. The Au ends 0.08 Å off the site, and as nearest neighbours has 7 B at 2.26 to 2.31 Å and 4 Mn at 2.66 Å. By the cell's stress and the host's bulk modulus, each atom of Au would swell the crystal by 7.3 Å³, or 89% of a mean atom's volume. For the fixed cell's strain, 0.04 eV has been taken off its energy there. For a large misfit, larger cells changed the heats by up to 0.2 eV in our three tests, and may change them by more. The Au has next to no moment. It changes the crystal's net moment by −2.85 μB.", "On Mn1 the Au would change the volume by +7.2 Å³, and has 12 B at 2.36 to 2.46 Å and 4 Mn at 2.81 Å. On B2 it would change the volume by +19.0 Å³, and has 2 B at 2.01 Å and 4 Mn at 2.41 Å. On B1 it would change the volume by +19.3 Å³, and has 3 B at 1.98 to 2.06 Å.", "No site between the atoms was calculated. Each cell was relaxed again after the Au had been pushed 0.3 Å off its place, so that no symmetry could hold it. That gained no more than 0.02 eV. A lower form may still have been missed. Zero-point motion and the entropy of vibrations are left out."]}, "run_times": {"this_property": ["Choice of a supercell: 2 s on 16 vCPUs (AMD EPYC).", "r²SCAN single point (7 atoms, 2,496 k-points, spin-polarised): 42 s on 16 vCPUs (AMD EPYC).", "r²SCAN single point, 6 runs (spin-polarised): from 35 s (7 atoms, 2,496 k-points) to 8.5 min (91 atoms, 192 k-points) on 16 vCPUs (AMD EPYC), summing to 27 min.", "r²SCAN relaxation in a fixed cell, 12 runs (91 atoms, 3×3×3 k-mesh, spin-polarised): from 33 s (4 steps) to 3.6 min (5 steps) on 16 vCPUs (AMD EPYC), summing to 27 min.", "Together these used 14 vCPU-hours.", "Its runs, timed or not, include those on the perfect crystal, but not any shared ones behind its elements' energies and its competing phases."]}}